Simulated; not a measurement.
{"formula": "TaVC2", "space_group": "R-3m", "property": "electric field gradients and quadrupole couplings", "method": {"name": "r²SCAN", "program": "dft", "known_error": "In our tests on 74 crystals, none a known magnet or with a U, 83 quadrupole couplings lay typically 10% from the measured ones, but small ones can be far off, and in four salts with nearly degenerate d orbitals Fe's Mössbauer splittings were mostly 1.6 to 3 times too large."}, "notes": ["The gradients are for atoms at rest. Vzz is the tensor's principal value of largest size. A coupling is the size of eQVzz/h, for the isotope's tabulated quadrupole moment Q (Stone, IAEA, INDC(NDS)-0833, 2021).", "Spin–orbit coupling is left out, which can move the gradients at and beside Ta. In our tests it moved some heavy elements' by next to nothing, and Bi's in Bi₂Se₃ by over half.", "The gradients are those of the magnetic state, whose order, uneven filling of the orbitals or slight distortion can give a site a gradient or an asymmetry that the structure's symmetry forbids. Where it makes a site's atoms differ, the largest is given. An NQR line leaves out the hyperfine field of that order, which would split it.", "The remaining notes are on the crystal's structure and ground state.", "r²SCAN can give a metal moments that are too large, or that the real one lacks, and can choose the wrong order."], "caution": "Some of these results are doubtful; see the notes after them.", "structure": {"cell": {"a": 3.074, "c": 14.85}, "sites": [["Ta", "3a", 0, 0, 0], ["V", "3b", 0, 0, 0.5], ["C", "6c", 0, 0, 0.2466]], "relaxed_in": "r²SCAN", "starting_structure": "a calculated one from the Alexandria database"}, "values": {"sites": {"Ta": {"Vzz_1e21_V_per_m2": 3.19, "asymmetry": 0.25, "isotope": "181Ta", "quadrupole_coupling_size_MHz": 244, "highest_NQR_line_MHz": 52.0}, "V": {"Vzz_1e21_V_per_m2": -0.73, "asymmetry": 0.71, "Vzz_axis": "at 63° to its shortest bond (to C)", "isotope": "51V", "quadrupole_coupling_size_MHz": 0.915, "highest_NQR_line_MHz": 0.186}, "C": {"Vzz_1e21_V_per_m2": 0.12, "asymmetry": 0.21}}}, "ground_state": {"method": "r²SCAN", "program": "dft", "energy_above_hull_meV_per_atom": 62, "magnetic_order": "antiferromagnetic"}, "notes_on_the_results": {"notes": ["By Löwdin's projections, V's d orbitals hold 3.74 electrons, and dxy + dx²−y² − (dxz + dyz)/2 − dz² is −0.08, with z along the axis of Vzz. These counts move charge from anions to cations, so they compare only between sites with like neighbours, and to about 0.03 electron. A positive imbalance makes Vzz more positive, but uneven p orbitals, which aren't counted, often outweigh it.", "At Ta and C, a coarser mesh of k-points may change the gradient by up to a quarter, or by 0.04 × 10²¹ V/m² where it is small.", "The remaining notes are on the crystal's structure and ground state.", "In its magnetic order, a distortion strains the crystal by up to 0.2%, which is averaged out in the structure that is given."]}, "run_times": {"this_property": ["r²SCAN single point with electric field gradients, 2 runs (8 atoms, spin-polarised): 37 s (2,448 k-points) and 66 s (4,950 k-points) on 16 vCPUs (AMD EPYC).", "r²SCAN single point (8 atoms, 2,662 k-points, spin-polarised): 38 s on 16 vCPUs (AMD EPYC).", "Together these used 38 vCPU-minutes."]}}